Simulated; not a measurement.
{"formula": "Ti4O7", "space_group": "P-1", "property": "relaxed structure and ground state", "method": {"name": "LDA", "program": "dft", "in_general": "The crystal is relaxed with density functional theory in a plane-wave PAW code, using LDA, the local density approximation, with spin. DFT starts from a learned potential's guess (PET-MAD or PET-OMat) where that lies near the starting structure, and from the starting structure too where the guess goes far. A few collinear magnetic orders are tried wherever a moment survives, and the relaxation keeps the starting symmetry unless such an order lowers it. All this is at 0 K, for perfectly ordered crystals, without zero-point energy, spin–orbit coupling, a Hubbard U or long-range dispersion forces.", "caveats": ["Its PAW files were made for PBE, and in tests two programs' LDA formation energies typically differed by 0.01 eV per atom, and by 0.02 in oxides."]}, "structure": {"cell": {"a": 5.507, "b": 6.773, "c": 7.045, "alpha": 64.06, "beta": 71.27, "gamma": 75.43}, "sites": [["Ti", "2i", 0.1814, 0.0968, 0.2655], ["Ti", "2i", 0.1879, 0.0944, 0.7603], ["Ti", "2i", 0.2859, 0.6249, 0.5921], ["Ti", "2i", 0.2805, 0.6352, 0.0852], ["O", "2i", 0.0246, 0.1755, 0.5194], ["O", "2i", 0.0856, 0.3843, 0.7712], ["O", "2i", 0.1728, 0.7787, 0.7988], ["O", "2i", 0.2068, 0.9466, 0.0683], ["O", "2i", 0.3574, 0.3383, 0.0851], ["O", "2i", 0.3857, 0.5334, 0.349], ["O", "2i", 0.4634, 0.8962, 0.3748]], "relaxed_in": "LDA", "starting_structure": "a measured one from the Crystallography Open Database", "before_relaxation": {"space_group": "P-1", "cell": {"a": 5.594, "b": 6.913, "c": 7.13, "alpha": 64.09, "beta": 70.98, "gamma": 75.32}, "sites": [["Ti", "2i", 0.1813, 0.0987, 0.2582], ["Ti", "2i", 0.1875, 0.1005, 0.7573], ["Ti", "2i", 0.2826, 0.6281, 0.5915], ["Ti", "2i", 0.2828, 0.6319, 0.0892], ["O", "2i", 0.0271, 0.1692, 0.5218], ["O", "2i", 0.0862, 0.3862, 0.7631], ["O", "2i", 0.1762, 0.7792, 0.8001], ["O", "2i", 0.2091, 0.9468, 0.0622], ["O", "2i", 0.3536, 0.3404, 0.083], ["O", "2i", 0.3915, 0.5318, 0.3456], ["O", "2i", 0.4602, 0.8956, 0.373]]}}, "values": {"volume_Å3_per_atom": 10.08, "density_g_per_cm3": 4.54, "formation_energy_eV_per_atom": -3.354, "band_gap_eV": 0.0, "magnetic_order": "none"}, "measured": ["Measured at an unlisted temperature: a = 5.594 Å, b = 6.913 Å, c = 7.130 Å, α = 64.09°, β = 70.98° and γ = 75.32° (Hodeau and Marezio, Journal of Solid State Chemistry, 1979; COD 1008049). The relaxed volume is 4.6% smaller. In the measured cell, the relaxed fractional coordinates put every atom within 0.06 Å of its measured place."], "notes_on_the_results": {"notes": ["Relaxed Ti₄O₇: space group P-1, 22 atoms in the primitive cell, 10.08 Å³ per atom, 4.54 g/cm³", "Neighbours: Ti1, Ti2, Ti3 and Ti4 have 6 O at 1.85 to 2.14 Å [TiO₆ octahedron, uneven bonds, angles 77 to 104°]. O1, O3 and O4 have 4 Ti at 1.96 to 2.14 Å. O2, O5, O6 and O7 have 3 Ti at 1.85 to 2.04 Å. The shortest Ti–Ti distance is 2.76 Å.", "Formation energy: −3.354 eV per atom, from ω-Ti (space group P6/mmm; LDA puts this form 24 meV per atom lower than hcp Ti) and O₂ molecules.", "Magnetism: no moments. No lower state came from starting with parallel or opposed spins.", "Band gap (LDA): none, so it is a metal. The density of states at the Fermi level, averaged over about 0.1 eV, is 0.58 per eV per atom."]}, "run_times": {"this_calculation": ["The learned potential PET-MAD, first guess at the structure, which DFT may not use (22 atoms): 12 s on 4 vCPUs (AMD EPYC).", "LDA single point, 3 runs (22 atoms): from 7 s (96 k-points, light settings) to 36 s (48 k-points, spin-polarised) on 4 vCPUs (AMD EPYC), summing to 51 s.", "LDA single point, 21 runs: from 11 s to 75 s (both of those: 22 atoms, 96 k-points, spin-polarised, light settings) on 16 vCPUs, summing to 12 min.", "LDA relaxation (22 atoms, 175 k-points, 7 steps): 2.0 min on 16 vCPUs (AMD EPYC).", "LDA single point with band energies (22 atoms, 210 k-points, bands at 535 k-points): 56 s on 16 vCPUs (Intel Xeon).", "Together these used 4.1 vCPU-hours."]}}